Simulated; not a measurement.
{"formula": "KIn2WF8", "space_group": "C2/m", "property": "Bader charges", "method": {"name": "r²SCAN+U (U = 3 eV on W), with Bader's analysis of the density", "program": "our DFT code", "known_error": "In our tests on over 100 crystals, our DFT code's and VASP's mean charges of an element differed by 0.01 e in the median, and by about 0.3 e at most, in perchlorates, where our DFT code's match a calculation with all the electrons."}, "notes": ["A Bader charge is not an oxidation state: in a salt it's usually smaller, and in an alloy it also counts how the atoms share the space.", "Our own script averages the atoms' charges, and gives any maximum of the density on a bond between two like atoms of a non-metal or metalloid to those atoms.", "The values leave out spin–orbit coupling.", "The remaining notes are on the crystal's structure and ground state.", "The gap in r²SCAN+U may be too narrow, but a U on Mo or W can also open a gap in a crystal that is really a metal.", "The magnetic orders were compared without spin–orbit coupling, which is strong on W, and can change which is lowest.", "r²SCAN+U can choose the wrong magnetic order, or give one to a crystal that really has none."], "caution": "The crystal's structure or ground state is in some doubt; see the notes after the results.", "structure": {"cell": {"a": 7.874, "b": 7.783, "c": 6.857, "beta": 97.63}, "sites": [["K", "2a", 0, 0, 0], ["In", "4i", 0.4874, 0, 0.7317], ["W", "2c", 0, 0, 0.5], ["F", "4g", 0, 0.3397, 0], ["F", "4i", 0.2034, 0, 0.721], ["F", "8j", 0.1065, 0.1747, 0.3531]], "relaxed_in": "r²SCAN+U (U = 3 eV on W)", "starting_structure": "a calculated one from the Alexandria database"}, "values": {"mean_charges_e": {"K": 0.9, "In": 1.23, "W": 2.73, "F": -0.76}, "mean_basin_volumes_Å3": {"K": 19.6, "In": 24.3, "W": 11.2, "F": 15.6}}, "ground_state": {"method": "r²SCAN+U", "program": "our DFT code", "energy_above_hull_meV_per_atom": 175, "magnetic_order": "antiferromagnetic", "kind_of_order_is_decided_in_this_method": false}, "notes_on_the_results": {"notes": ["The remaining notes are on the crystal's structure and ground state.", "The crystal's relaxation began in space group P-1 with 12 atoms in the primitive cell, and ended within 0.03 Å of the higher symmetry of space group C2/m.", "Started from a learned potential's guess instead, DFT relaxes the crystal into another form, with space group P-1 and 20.39 Å³ per atom, which is 5 meV per atom lower, and which the energy above the hull doesn't count.", "The lowest calculated mixture of competing phases rests on the fitted energy of W, with which that metal's compounds are usually off by 0.1 eV for each of its atoms, and seldom by over 0.3. Alloys and other metal-rich compounds of W are left out in r²SCAN+U, and one of them might lower the mixture."]}, "run_times": {"this_property": ["Our DFT code, r²SCAN+U single point with Bader charges (24 atoms, 100 k-points, spin-polarised): 69 s on 16 vCPUs (Intel Xeon)."]}}